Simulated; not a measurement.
{"formula": "Ta3Te4Se2", "space_group": "C2/m", "property": "electric field gradients and quadrupole couplings", "method": {"name": "r²SCAN+rVV10", "program": "dft", "known_error": "In our tests on 74 crystals, 83 quadrupole couplings of various elements lay typically 10% from the measured ones, and within 25% four times in five, though small ones can be far off."}, "notes": ["The gradients are for atoms at rest. Vzz is the tensor's principal value of largest size. A coupling is the size of eQVzz/h, for the isotope's tabulated quadrupole moment Q (Stone, IAEA, INDC(NDS)-0833, 2021). A site's number counts its element's sites in the structure's order.", "Spin–orbit coupling is left out, which can move the gradients at and beside Ta and Te. In our tests it moved some heavy elements' by next to nothing, and Bi's in Bi₂Se₃ by over half."], "caution": "Some of these results are doubtful; see the notes after them.", "structure": {"cell": {"a": 14.738, "b": 3.61, "c": 9.198, "beta": 111.06}, "sites": [["Ta", "2a", 0, 0, 0], ["Ta", "4i", 0.3606, 0, 0.7136], ["Te", "4i", 0.3003, 0, 0.3754], ["Te", "4i", 0.3543, 0, 1.0004], ["Se", "4i", 0.0229, 0, 0.3038]], "relaxed_in": "r²SCAN+rVV10", "starting_structure": "a calculated one, made by putting other elements into a structure from the Materials Project or the Crystallography Open Database and relaxing it with the learned potential PET-OMat"}, "values": {"sites": {"Ta1": {"Vzz_1e21_V_per_m2": -11.3, "asymmetry": 0.71, "Vzz_axis": "at 21° to its shortest bond (to Se)", "isotope": "181Ta", "quadrupole_coupling_size_MHz": 863, "highest_NQR_line_MHz": 175}, "Ta2": {"Vzz_1e21_V_per_m2": -12.1, "asymmetry": 0.72, "Vzz_axis": "at 58° to its shortest bond (to Se)", "isotope": "181Ta", "quadrupole_coupling_size_MHz": 928, "highest_NQR_line_MHz": 188}, "Te1": {"Vzz_1e21_V_per_m2": 17.3, "asymmetry": 0.52}, "Te2": {"Vzz_1e21_V_per_m2": -16.8, "asymmetry": 0.05}, "Se": {"Vzz_1e21_V_per_m2": 8.87, "asymmetry": 0.12}}}, "ground_state": {"method": "r²SCAN+rVV10", "program": "dft", "energy_above_hull_meV_per_atom": 9, "magnetic_order": "none"}, "notes_on_the_results": {"notes": ["By Löwdin's projections, Ta1's d orbitals hold 4.20 electrons, and dxy + dx²−y² − (dxz + dyz)/2 − dz² is −0.24, with z along the axis of Vzz; Ta2's d orbitals hold 4.00 electrons, and dxy + dx²−y² − (dxz + dyz)/2 − dz² is −0.15, with z along the axis of Vzz. These counts move charge from anions to cations, so they compare only between sites with like neighbours, and to about 0.03 electron. A positive imbalance makes Vzz more positive, but uneven p orbitals, which aren't counted, often outweigh it.", "At Te1, Te2 and Se, a coarser mesh of k-points may change the gradient by up to a quarter, or by 0.04 × 10²¹ V/m² where it is small.", "The remaining notes are on the crystal's structure and ground state.", "Another structure of this formula, one from our own calculations in space group Cm, lies 9 meV per atom below the crystal."]}, "run_times": {"this_property": ["r²SCAN+rVV10 single point with electric field gradients, 2 runs (9 atoms): 25 s (875 k-points) and 43 s (1,920 k-points) on 16 vCPUs (AMD EPYC).", "r²SCAN+rVV10 single point (9 atoms, 432 k-points): 22 s on 16 vCPUs (AMD EPYC).", "Together these used 24 vCPU-minutes."]}}